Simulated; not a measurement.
{"formula": "Cs4Li2BiSb", "space_group": "P-6m2", "property": "refractive index and optical absorption", "method": {"name": "r²SCAN+rVV10 by independent particles, moved to HSE06's gap, without excitons, local fields, phonons or spin–orbit coupling", "program": "dft", "known_error": "In our test on PbTe, whose gap spin–orbit coupling nearly closes, this method falsely made it a solar cell of 28% efficiency."}, "notes": ["If p, d or f levels of Bi and Sb form a band edge, spin–orbit coupling mixes them, which can brighten a weak or forbidden transition, though not one that parity forbids, and can shrink the spread between polarisations.", "The onsets share the error of HSE06's gap. In our tests on 56 compounds of Tl, Pb or Bi, HSE06 without spin–orbit coupling missed the measured gap by 0.5 eV on average, and was usually too wide.", "The remaining notes are on the crystal's structure and ground state.", "The ground state's two gaps alone don't show whether spin–orbit coupling has inverted the bands.", "Without spin–orbit coupling, the gap in r²SCAN+rVV10 of a compound of Pb, Bi or Po can be far wider than the real one, as it is in PbTe and Bi₂Te₃.", "With spin–orbit coupling a gap in r²SCAN+rVV10 is usually too narrow, unless the bands are inverted, so it needn't be nearer the real one than the gap without."], "caution": "Some of these results are doubtful; see the notes after them.", "structure": {"cell": {"a": 5.469, "c": 13.105}, "sites": [["Cs", "2g", 0, 0, 0.3401], ["Cs", "2h", "1/3", "2/3", 0.1641], ["Li", "1e", "2/3", "1/3", 0], ["Li", "1f", "2/3", "1/3", 0.5], ["Bi", "1a", 0, 0, 0], ["Sb", "1d", "1/3", "2/3", 0.5]], "relaxed_in": "r²SCAN+rVV10", "starting_structure": "a calculated one from the Open Quantum Materials Database"}, "values": {"refractive_index_at_long_wavelengths": 2.67, "electronic_permittivity": 7.16, "refractive_index_at_589_nm": 3.05, "refractive_index_at_589_nm_by_polarisation": {"across c": 2.77, "along c": 3.6}, "birefringence_at_long_wavelengths": 0.099, "birefringence_at_589_nm": 0.827, "abbe_number": null, "onset_of_direct_absorption_at_1_per_μm_eV": 1.28, "onset_above_band_gap_eV": 0.27, "onset_of_direct_absorption_at_10_per_μm_eV": 1.79, "direct_absorption_at_589_nm_per_μm": 27, "efficiency_of_an_ideal_solar_cell_0.5_μm_thick_by_direct_absorption_percent": 25.6}, "ground_state": {"method": "r²SCAN+rVV10", "program": "dft", "energy_above_hull_meV_per_atom": 85, "magnetic_order": "none"}, "notes_on_the_results": {"notes": ["Spin–orbit coupling takes much of HSE06's gap, so this spectrum, which lacks it, may be far from the real one.", "Every transition is moved up by 0.20 eV, which makes the least direct gap 1.01 eV, as in HSE06. That is also its band gap.", "The transition across r²SCAN+rVV10's least direct gap, at Γ, is weak: its Kane energy 2|p|²/m is 0.53 eV, as a mean over polarisations (0.79 across c and 0.00 along c). That is summed over the 2 transitions within about 0.03 eV of the lowest. The first transition at that point whose mean Kane energy is 1 eV or more lies 0.26 eV higher.", "Some polarisation reaches 1 per μm at 1.26 eV, and at 1.65 eV all of them do, a spread of 0.39 eV. By axis, it is first reached at 1.26 eV across c and 1.65 eV along c.", "Up to 8 eV, the mean ε₂, smoothed by 0.1 eV, has peaks of 7.7 at 2.3 eV, 10 at 3.2 eV and 2.3 at 6.2 eV.", "Light of 589 nm lies above the direct gap, so the index there is the real part of a complex one, which we haven't tested and which can change fast with the wavelength. The mean index doesn't rise from 656 nm to 486, where it is 3.58 and 2.03, so it has no Abbe number.", "Sunlight (AM1.5G) offers 47.7 mA/cm² above the band gap of 1.01 eV, of which a film 500 nm thick on a mirror, with no reflection at its front, absorbs 39.0. With only the radiative loss of a perfect absorber with that gap, a film's efficiency would be 25.6%.", "Spin–orbit coupling, which is left out, narrows the least direct gap by 0.46 eV, and may move the onsets by as much. A solar cell's efficiency could be far from this one.", "Spin–orbit coupling may invert these bands, which would make this spectrum's edge false."]}, "run_times": {"this_property": ["HSE06 single point with band energies (8 atoms, 50 k-points, bands at 4 k-points): 21 s on 16 vCPUs (Intel Xeon).", "r²SCAN+rVV10 single point with independent-particle optics (8 atoms, 147 k-points, 93 bands, k·p interpolation between the k-points): 87 s on 4 vCPUs (Intel Xeon).", "r²SCAN+rVV10 single point with independent-particle optics (8 atoms, 147 k-points, 1 k-point for the optics, 15 empty bands): 24 s on 4 vCPUs (Intel Xeon).", "Together these used 13 vCPU-minutes."]}}